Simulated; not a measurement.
{"material": "amorphous Ca₀.₆Si₀.₄O₁.₄ on monolayer WSe₂", "family": "amorphous insulators on monolayer channels", "design": {"channel": "WSe2", "host": "Ca", "guest": "Si", "share": 0.4, "nitrogen": 0}, "what": "one periodic stack of amorphous Ca₀.₆Si₀.₄O₁.₄ and monolayer WSe₂, with two interfaces", "formula": "Ca33W12H8O81Se24Si22", "method": "A stack is periodic, with one perfect trigonal prismatic sheet of 12 formula units between the two faces of a film of the insulator. The film was melted and quenched alone by the learned potential PET-MAD, with every mass set to 25 u, and four hydrogens on each face, which extra anions balance (two H₂O in an oxide). Restraints kept it within 21 Å, the anions apart, and each hydrogen on an anion near its face. That potential, with D3's dispersion, laid the sheet on the film and set the stack's height. Then r²SCAN+rVV10 relaxed its atoms for up to about eight steps at Γ, and r²SCAN at one other k-point lined up the sheet and the film's middle by the potentials at their atoms. The insulator's edges are medians over 6 cells of the glass alone, which PET-MAD quenched and r²SCAN relaxed. They are from PBE0 with 1/ε∞ of exact exchange, in one snapshot of PET-MAD's zero-point and 300 K vibrations. The sheet is cut from the 2H crystal, as r²SCAN+rVV10 relaxes that. Its edges are the free sheet's in HSE06, each moved as spin–orbit coupling moves r²SCAN's. The code is our DFT code, but for the crystal, the spin–orbit shifts and the glass's ε∞, which are VASP's.", "check_against_measurements": {"summary": "This method failed its check, against 20 barriers for holes by photoemission on MoS₂ and WS₂ of one or more layers. A change of insulator was 1.31 eV off (root mean square), where 0.5 was allowed and predicting no change gives 1.28. The values were 1.0 eV off, and the worst, one each of TiO₂ and ZnO, 2.5 eV. Three changes of channel on silica were 0.95 eV off, against 0.57. Six conduction edges by internal photoemission were from 0.4 eV too low to 1.4 eV too high. These figures are from before hydrogen was tethered to the anions in the melt. The channel's gap, which the barrier for electrons subtracts, is unchecked, as are the density, the permittivity and the bonds.", "properties": {}}, "caveats": ["The barriers rest on the dipoles of the film's faces, which the potential and the assumed amount of hydrogen set, and the standard errors leave that out. The potential feels no long-range field, and nothing keeps a film unpolarised. So a stack's barriers are for the film's middle, between faces whose own can differ by 2 eV. An insulator that is grown on a sheet may meet it quite differently, and its screening of the sheet's gap isn't included.", "A stack has a gap if r²SCAN gives it over 0.3 eV at its one k-point. The others are averaged in, and the mean is unsound if they are the majority.", "By our own rule, a cell is partly crystallised if its cations' strongest Bragg peak is over half a perfect crystal's. Glassy ones have 0.15 to 0.4 of it, and some lie between.", "The hybrid's gaps of these glasses can miss those of real films by about 2 eV either way. Silica's is 9.9 eV against a measured 8.9 (Afanas'ev and Stesmans, 2000).", "The quick quench leaves defects in some films, such as molecules of water, or silicon with under four anions."], "this_stack": {"electron_barrier_ev": 2.883, "hole_barrier_ev": 2.13, "r2scan_gap_at_one_k_point_ev": 1.054}, "mean_of_all_stacks": {"electron_barrier_ev": 2.675, "hole_barrier_ev": 2.337, "percent_with_a_gap": 100.0}, "partly_crystallised": false, "strongest_bragg_peak_of_the_cations": 0.144, "closest_pair_across_without_hydrogen": {"atoms": "Se–O", "angstrom": 2.96}, "hydrogens_on_no_anion": 0, "quench_ps": 15.0, "structure_from_learned_potential": {"lattice_angstrom": [[11.424, 0.0, 0.0], [-5.712, 9.894, 0.0], [0.0, 0.0, 26.74]], "sites_fractional": [["W", 0.1546, 0.629, 0.0605], ["Se", 0.8235, 0.2985, 0.9971], ["Se", 0.8225, 0.2961, 0.1211], ["W", 0.3204, 0.9613, 0.06], ["Se", 0.9895, 0.6307, 0.9974], ["Se", 0.9881, 0.6306, 0.1222], ["W", 0.1554, 0.1303, 0.0594], ["Se", 0.8238, 0.796, 0.9959], ["Se", 0.8218, 0.7979, 0.1209], ["W", 0.3214, 0.4624, 0.0592], ["Se", 0.9917, 0.1317, 0.9959], ["Se", 0.9877, 0.1294, 0.121], ["W", 0.4864, 0.794, 0.0582], ["Se", 0.1563, 0.4646, 0.9971], ["Se", 0.1553, 0.4622, 0.1221], ["W", 0.4891, 0.2981, 0.0596], ["Se", 0.1563, 0.9635, 0.9973], ["Se", 0.1544, 0.9634, 0.122], ["W", 0.6568, 0.6306, 0.0585], ["Se", 0.3228, 0.2963, 0.9971], ["Se", 0.3219, 0.2968, 0.1219], ["W", 0.8252, 0.9635, 0.0573], ["Se", 0.4885, 0.6281, 0.9963], ["Se", 0.4891, 0.6298, 0.1201], ["W", 0.6568, 0.1303, 0.0583], ["Se", 0.3181, 0.7936, 0.9983], ["Se", 0.3238, 0.7965, 0.1222], ["W", 0.8227, 0.4647, 0.0595], ["Se", 0.4877, 0.1292, 0.9981], ["Se", 0.4903, 0.1299, 0.1202], ["W", 0.9886, 0.7971, 0.0593], ["Se", 0.6559, 0.463, 0.9968], ["Se", 0.656, 0.4648, 0.1215], ["W", 0.9904, 0.297, 0.059], ["Se", 0.6545, 0.9622, 0.9957], ["Se", 0.6569, 0.9604, 0.1177], ["O", 0.4362, 0.1855, 0.8879], ["O", 0.7664, 0.6045, 0.6352], ["O", 0.0907, 0.901, 0.4648], ["O", 0.0713, 0.6621, 0.5649], ["O", 0.8612, 0.7124, 0.3912], ["Si", 0.3323, 0.9742, 0.7928], ["O", 0.7144, 0.6401, 0.8871], ["O", 0.6204, 0.6273, 0.3449], ["Ca", 0.9584, 0.7664, 0.5984], ["O", 0.0169, 0.4733, 0.6703], ["Ca", 0.8558, 0.0329, 0.7818], ["Si", 0.7009, 0.6068, 0.3909], ["Ca", 0.7862, 0.1946, 0.2836], ["Ca", 0.5425, 0.936, 0.3901], ["O", 0.9894, 0.5631, 0.4705], ["O", 0.6266, 0.126, 0.8693], ["O", 0.3746, 0.1608, 0.3879], ["Si", 0.974, 0.3736, 0.7869], ["O", 0.4099, 0.3809, 0.2918], ["Ca", 0.773, 0.7141, 0.7079], ["Si", 0.6589, 0.4524, 0.5311], ["O", 0.3242, 0.1858, 0.6929], ["Ca", 0.4696, 0.0979, 0.6854], ["O", 0.8552, 0.3254, 0.7424], ["O", 0.2567, 0.9506, 0.7382], ["Ca", 0.0619, 0.7249, 0.4129], ["Ca", 0.1428, 0.3596, 0.6228], ["Si", 0.1494, 0.5529, 0.7069], ["Ca", 0.1345, 0.0991, 0.4029], ["O", 0.3875, 0.8685, 0.795], ["O", 0.1666, 0.5908, 0.3877], ["Si", 0.9581, 0.5514, 0.5291], ["Ca", 0.0769, 0.8529, 0.2653], ["O", 0.0305, 0.0552, 0.5165], ["O", 0.9523, 0.8221, 0.8615], ["Ca", 0.3052, 0.0058, 0.3294], ["O", 0.0192, 0.2494, 0.2646], ["O", 0.5097, 0.0506, 0.3099], ["Si", 0.396, 0.3442, 0.6807], ["O", 0.2889, 0.1384, 0.5005], ["O", 0.7239, 0.9901, 0.3312], ["Ca", 0.0661, 0.3848, 0.3372], ["Ca", 0.8289, 0.5545, 0.8059], ["O", 0.0367, 0.7674, 0.7784], ["O", 0.8203, 0.5683, 0.5357], ["O", 0.4614, 0.1271, 0.7954], ["Si", 0.1454, 0.0051, 0.5112], ["Si", 0.895, 0.0875, 0.6629], ["O", 0.4216, 0.6858, 0.7529], ["O", 0.6082, 0.3742, 0.5858], ["Ca", 0.2029, 0.1956, 0.2777], ["Ca", 0.4098, 0.3684, 0.3798], ["O", 0.846, 0.9396, 0.6879], ["O", 0.7674, 0.0916, 0.6401], ["Ca", 0.6445, 0.5101, 0.274], ["O", 0.6383, 0.0626, 0.2209], ["O", 0.631, 0.3324, 0.4943], ["O", 0.1201, 0.3693, 0.5391], ["O", 0.2751, 0.5594, 0.6755], ["O", 0.5654, 0.7027, 0.2431], ["O", 0.1581, 0.9486, 0.5654], ["O", 0.0415, 0.0035, 0.7863], ["O", 0.7554, 0.3583, 0.6533], ["Si", 0.9241, 0.0427, 0.5596], ["O", 0.8173, 0.886, 0.5666], ["Ca", 0.5555, 0.8923, 0.2777], ["O", 0.0014, 0.1085, 0.6131], ["O", 0.6307, 0.9279, 0.7781], ["O", 0.6598, 0.4494, 0.3919], ["Si", 0.9681, 0.3017, 0.5197], ["O", 0.3945, 0.471, 0.451], ["Ca", 0.841, 0.8573, 0.4661], ["O", 0.7603, 0.8947, 0.8615], ["O", 0.918, 0.9983, 0.4081], ["Si", 0.5366, 0.864, 0.4997], ["O", 0.1746, 0.7031, 0.7139], ["O", 0.2079, 0.5693, 0.2918], ["O", 0.3867, 0.443, 0.7229], ["O", 0.7626, 0.7198, 0.7928], ["O", 0.669, 0.3584, 0.8394], ["O", 0.383, 0.9142, 0.8998], ["O", 0.454, 0.0792, 0.6031], ["Ca", 0.6128, 0.2514, 0.35], ["O", 0.402, 0.76, 0.3407], ["Si", 0.0586, 0.8927, 0.8161], ["Si", 0.5188, 0.5857, 0.4803], ["O", 0.5551, 0.915, 0.5579], ["O", 0.8471, 0.7421, 0.2616], ["Ca", 0.8527, 0.8855, 0.3371], ["O", 0.482, 0.9086, 0.6968], ["Ca", 0.6752, 0.1598, 0.5797], ["Ca", 0.5738, 0.9136, 0.859], ["Si", 0.4197, 0.5942, 0.7061], ["Ca", 0.4981, 0.1514, 0.2365], ["O", 0.3368, 0.3576, 0.6275], ["Ca", 0.3618, 0.2024, 0.5802], ["Si", 0.4876, 0.8519, 0.7506], ["O", 0.0092, 0.1991, 0.6984], ["O", 0.5557, 0.6722, 0.6749], ["O", 0.9576, 0.2993, 0.4601], ["Ca", 0.1908, 0.4504, 0.4466], ["Si", 0.7887, 0.7748, 0.8497], ["O", 0.8563, 0.5494, 0.7222], ["Ca", 0.4617, 0.1321, 0.4591], ["O", 0.8684, 0.1449, 0.5411], ["Ca", 0.106, 0.0593, 0.7064], ["O", 0.9402, 0.2387, 0.8171], ["O", 0.6357, 0.1489, 0.4192], ["Si", 0.8688, 0.4286, 0.6979], ["O", 0.1191, 0.4664, 0.7576], ["O", 0.6519, 0.6544, 0.4431], ["O", 0.6642, 0.9235, 0.4621], ["O", 0.0411, 0.8341, 0.6812], ["O", 0.9591, 0.4699, 0.8277], ["O", 0.1873, 0.3136, 0.3793], ["Ca", 0.6345, 0.8573, 0.6263], ["Ca", 0.8229, 0.1216, 0.4073], ["O", 0.0877, 0.9979, 0.3243], ["Ca", 0.8362, 0.299, 0.8783], ["Ca", 0.3167, 0.8742, 0.5631], ["Si", 0.5545, 0.2059, 0.8465], ["Ca", 0.8034, 0.3729, 0.4332], ["O", 0.5574, 0.3886, 0.6797], ["Si", 0.2367, 0.6767, 0.3365], ["O", 0.5712, 0.5277, 0.526], ["Si", 0.6784, 0.446, 0.6391], ["O", 0.6695, 0.3322, 0.2698], ["O", 0.8518, 0.3064, 0.3564], ["O", 0.4827, 0.6972, 0.5023], ["Ca", 0.4146, 0.5756, 0.3019], ["Si", 0.1162, 0.8019, 0.7244], ["O", 0.8965, 0.3859, 0.5441], ["O", 0.4175, 0.8933, 0.4787], ["O", 0.2712, 0.0496, 0.2483], ["O", 0.2177, 0.9509, 0.8349], ["O", 0.1719, 0.7761, 0.3296], ["H", 0.0491, 0.3123, 0.2371], ["H", 0.6768, 0.0574, 0.1897], ["H", 0.5416, 0.6865, 0.2082], ["H", 0.7884, 0.7622, 0.2419], ["H", 0.3513, 0.1681, 0.8739], ["H", 0.4056, 0.0078, 0.905], ["H", 0.2897, 0.8698, 0.8893], ["H", 0.6313, 0.5644, 0.8757]]}, "structure_after_r2scan": {"lattice_angstrom": [[11.424, 0.0, 0.0], [-5.712, 9.894, 0.0], [0.0, 0.0, 26.74]], "sites_fractional": [["W", 0.1438, 0.5785, 0.0598], ["Se", 0.8123, 0.2471, 0.9968], ["Se", 0.8136, 0.2486, 0.1204], ["W", 0.3102, 0.912, 0.0593], ["Se", 0.979, 0.5805, 0.9964], ["Se", 0.977, 0.5804, 0.1217], ["W", 0.1452, 0.0797, 0.059], ["Se", 0.8128, 0.7475, 0.9957], ["Se", 0.8116, 0.7472, 0.1211], ["W", 0.3112, 0.4128, 0.0588], ["Se", 0.9795, 0.08, 0.9959], ["Se", 0.978, 0.0793, 0.1213], ["W", 0.4776, 0.746, 0.0589], ["Se", 0.1454, 0.4141, 0.9964], ["Se", 0.1451, 0.4121, 0.1219], ["W", 0.4783, 0.2479, 0.0587], ["Se", 0.1457, 0.9135, 0.9962], ["Se", 0.1442, 0.9131, 0.1218], ["W", 0.646, 0.5806, 0.0582], ["Se", 0.3115, 0.2466, 0.9963], ["Se", 0.3113, 0.2466, 0.1217], ["W", 0.8122, 0.9133, 0.0581], ["Se", 0.4781, 0.5798, 0.9961], ["Se", 0.4788, 0.5794, 0.1209], ["W", 0.6449, 0.0794, 0.0588], ["Se", 0.3089, 0.7437, 0.9976], ["Se", 0.3116, 0.746, 0.1221], ["W", 0.8112, 0.4148, 0.0587], ["Se", 0.4779, 0.0798, 0.9974], ["Se", 0.4778, 0.08, 0.1206], ["W", 0.9784, 0.7473, 0.0587], ["Se", 0.6446, 0.4135, 0.9957], ["Se", 0.6452, 0.4145, 0.1214], ["W", 0.9802, 0.2468, 0.0587], ["Se", 0.644, 0.9128, 0.9959], ["Se", 0.6456, 0.9119, 0.1205], ["O", 0.4314, 0.1725, 0.8895], ["O", 0.7706, 0.6062, 0.6349], ["O", 0.089, 0.9264, 0.4675], ["O", 0.0736, 0.6892, 0.5634], ["O", 0.8657, 0.7414, 0.3925], ["Si", 0.331, 0.969, 0.7929], ["O", 0.7161, 0.6296, 0.8849], ["O", 0.6256, 0.6692, 0.3489], ["Ca", 0.9557, 0.7881, 0.5987], ["O", 0.0185, 0.4641, 0.6716], ["Ca", 0.8639, 0.0412, 0.7849], ["Si", 0.7054, 0.636, 0.3917], ["Ca", 0.7917, 0.2213, 0.2806], ["Ca", 0.5511, 0.9552, 0.3912], ["O", 0.9914, 0.5909, 0.4686], ["O", 0.6222, 0.1176, 0.8697], ["O", 0.3786, 0.1842, 0.3875], ["Si", 0.9725, 0.3736, 0.789], ["O", 0.4221, 0.4108, 0.2949], ["Ca", 0.7748, 0.7138, 0.7067], ["Si", 0.6629, 0.4737, 0.5293], ["O", 0.3276, 0.1899, 0.7007], ["Ca", 0.4682, 0.0986, 0.6872], ["O", 0.8548, 0.3244, 0.744], ["O", 0.2551, 0.9442, 0.7385], ["Ca", 0.066, 0.7551, 0.412], ["Ca", 0.1552, 0.3802, 0.6164], ["Si", 0.1498, 0.5467, 0.7088], ["Ca", 0.138, 0.1238, 0.4036], ["O", 0.3921, 0.8682, 0.7954], ["O", 0.1693, 0.6158, 0.3858], ["Si", 0.9604, 0.5795, 0.5272], ["Ca", 0.0781, 0.8815, 0.2659], ["O", 0.0512, 0.0997, 0.5186], ["O", 0.9511, 0.8169, 0.8619], ["Ca", 0.3101, 0.0313, 0.3279], ["O", 0.0266, 0.2747, 0.2632], ["O", 0.5125, 0.0774, 0.3051], ["Si", 0.3981, 0.3445, 0.6839], ["O", 0.3014, 0.1556, 0.5023], ["O", 0.7285, 0.0177, 0.3303], ["Ca", 0.0717, 0.4127, 0.3347], ["Ca", 0.8201, 0.5472, 0.8048], ["O", 0.0345, 0.7597, 0.7788], ["O", 0.8219, 0.5954, 0.5341], ["O", 0.4584, 0.123, 0.7958], ["Si", 0.1515, 0.0317, 0.5134], ["Si", 0.8883, 0.079, 0.6641], ["O", 0.4297, 0.6895, 0.7533], ["O", 0.6207, 0.3824, 0.5819], ["Ca", 0.2102, 0.2252, 0.2813], ["Ca", 0.4155, 0.3932, 0.3813], ["O", 0.8431, 0.9202, 0.6727], ["O", 0.7627, 0.0899, 0.6433], ["Ca", 0.6572, 0.5347, 0.2816], ["O", 0.643, 0.084, 0.2169], ["O", 0.6366, 0.3671, 0.4868], ["O", 0.1266, 0.4023, 0.5358], ["O", 0.2771, 0.5557, 0.6779], ["O", 0.5725, 0.7319, 0.2431], ["O", 0.1592, 0.974, 0.5682], ["O", 0.0404, 0.9957, 0.7862], ["O", 0.758, 0.3578, 0.6528], ["Si", 0.9359, 0.0747, 0.5598], ["O", 0.831, 0.9159, 0.5619], ["Ca", 0.5597, 0.9198, 0.2767], ["O", 0.0051, 0.1355, 0.6157], ["O", 0.6371, 0.932, 0.7774], ["O", 0.6661, 0.4796, 0.3831], ["Si", 0.9718, 0.3315, 0.5185], ["O", 0.3967, 0.4964, 0.452], ["Ca", 0.8454, 0.882, 0.4671], ["O", 0.7566, 0.886, 0.8635], ["O", 0.9224, 0.0246, 0.4087], ["Si", 0.5438, 0.8859, 0.5007], ["O", 0.1725, 0.6959, 0.7149], ["O", 0.2158, 0.5977, 0.2901], ["O", 0.4009, 0.4508, 0.7255], ["O", 0.763, 0.7182, 0.7923], ["O", 0.6646, 0.3505, 0.8406], ["O", 0.3761, 0.8922, 0.9016], ["O", 0.4554, 0.0905, 0.6054], ["Ca", 0.6156, 0.2717, 0.3476], ["O", 0.4058, 0.7892, 0.3402], ["Si", 0.0574, 0.8854, 0.8163], ["Si", 0.5219, 0.604, 0.4834], ["O", 0.5642, 0.9382, 0.5586], ["O", 0.8493, 0.7691, 0.263], ["Ca", 0.8551, 0.9115, 0.3376], ["O", 0.4819, 0.9101, 0.6971], ["Ca", 0.678, 0.1675, 0.5841], ["Ca", 0.572, 0.9058, 0.858], ["Si", 0.4259, 0.5974, 0.7064], ["Ca", 0.5021, 0.1764, 0.2339], ["O", 0.331, 0.3538, 0.632], ["Ca", 0.3732, 0.2183, 0.5808], ["Si", 0.4931, 0.8552, 0.7503], ["O", 0.9799, 0.1606, 0.711], ["O", 0.557, 0.6741, 0.6728], ["O", 0.9585, 0.325, 0.459], ["Ca", 0.1928, 0.4753, 0.4443], ["Si", 0.7883, 0.7693, 0.8496], ["O", 0.8588, 0.5475, 0.7216], ["Ca", 0.4706, 0.1569, 0.4577], ["O", 0.8783, 0.1771, 0.5431], ["Ca", 0.1076, 0.0551, 0.7062], ["O", 0.9393, 0.242, 0.8213], ["O", 0.6409, 0.1711, 0.4166], ["Si", 0.8699, 0.4251, 0.6981], ["O", 0.1191, 0.4613, 0.7599], ["O", 0.6587, 0.6663, 0.4479], ["O", 0.6696, 0.9449, 0.4623], ["O", 0.041, 0.8305, 0.6819], ["O", 0.9561, 0.4718, 0.8284], ["O", 0.1918, 0.3385, 0.3772], ["Ca", 0.6382, 0.8588, 0.6227], ["Ca", 0.8307, 0.1502, 0.4049], ["O", 0.094, 0.0242, 0.3256], ["Ca", 0.8285, 0.3, 0.8788], ["Ca", 0.3158, 0.8932, 0.5611], ["Si", 0.5497, 0.1974, 0.8474], ["Ca", 0.8101, 0.4017, 0.4292], ["O", 0.5572, 0.3841, 0.6759], ["Si", 0.2407, 0.7039, 0.335], ["O", 0.5641, 0.5386, 0.5302], ["Si", 0.6833, 0.4474, 0.6371], ["O", 0.6757, 0.3551, 0.2673], ["O", 0.8569, 0.3325, 0.3534], ["O", 0.4943, 0.7204, 0.5061], ["Ca", 0.4232, 0.6048, 0.3026], ["Si", 0.1142, 0.7953, 0.7249], ["O", 0.9006, 0.4153, 0.5427], ["O", 0.4229, 0.9123, 0.4798], ["O", 0.2736, 0.0788, 0.2463], ["O", 0.2162, 0.9417, 0.8352], ["O", 0.1746, 0.802, 0.3279], ["H", 0.0581, 0.3368, 0.2353], ["H", 0.6849, 0.0753, 0.1872], ["H", 0.55, 0.7124, 0.2083], ["H", 0.7823, 0.7825, 0.2455], ["H", 0.3501, 0.1665, 0.8764], ["H", 0.3933, 0.9848, 0.9041], ["H", 0.2846, 0.8422, 0.8891], ["H", 0.6268, 0.5593, 0.8759]]}, "definitions": "The barrier for holes is the channel's valence edge less the insulator's, and that for electrons is the insulator's conduction edge less the channel's. By our own rule, the glass's valence edge passes over one filled level for every 20 anions, which in oxides usually puts it 0.2 to 0.7 eV under the highest, and with nitrogen can put it further. Its conduction edge passes over up to as many empty levels that are spread over fewer than ten atoms.", "run_times": ["r²SCAN and HSE06 on the channel in our DFT code, 2 runs (3 to 12 atoms): 24 to 45 s each on 16 vCPUs (AMD EPYC, Intel Xeon).", "melt, quench and vibrations of the glass with PET-MAD, 6 runs (113 atoms): 1,828 to 2,548 s each on 4 vCPUs (AMD EPYC).", "r²SCAN relaxation of the glass in our DFT code, 6 runs (113 atoms): 233 to 663 s each on 16 vCPUs (AMD EPYC, Intel Xeon).", "levels of the glass in our DFT code, once with HSE06 and twice with dielectric-dependent PBE0, 6 runs (113 atoms): 206 to 513 s each on 16 vCPUs (AMD EPYC, Intel Xeon).", "melt and quench of the film with PET-MAD, 16 runs (144 atoms): 1,176 to 3,022 s each on 4 vCPUs (AMD EPYC, Intel Xeon).", "relaxation of the sheet on the film with PET-MAD and D3, 16 runs (180 atoms): 320 to 656 s each on 4 vCPUs (AMD EPYC, Intel Xeon).", "r²SCAN+rVV10 relaxation of the stack in our DFT code, 16 runs (180 atoms): 82 to 363 s each on 16 vCPUs (AMD EPYC, Intel Xeon)."]}